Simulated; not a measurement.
{"formula": "RbC10", "space_group": "Im-3", "property": "relaxed structure and formation energy", "method": {"name": "r²SCAN", "program": "dft", "known_error": "On alloys and other crystals with few anions or none in our tests, it missed measured formation enthalpies by 0.05 eV per atom and volumes by 1.5% on average. Its competing phases and elements may have used any of our builds. Put on one zero, their energies agreed within 0.13 meV per atom in nine of ten, but about one magnetic run in fifty ended in another state."}, "notes": ["A learned potential took the relaxation's first steps, and DFT finished it. No distortion of lower symmetry was looked for, except any that an order of spins or orbitals brings, so the crystal may be unstable against one.", "The hull is built from a list of measured and predicted phases of these elements, in the same method. Most of those were relaxed by a learned potential and then loosely by DFT, which in a few left the potential's cell as it was.", "A label such as C1 counts that element's sites, in the structure's order.", "The formation energy is relative to bcc Rb and graphite.", "Our list of phases has no other structure of this formula, so none was compared."], "values": {"formation_energy_eV_per_atom": 0.2, "energy_above_hull_meV_per_atom": 248, "cohesive_energy_eV_per_atom": 6.79, "band_gap_eV": 0.71, "gap_is_direct": false, "least_direct_gap_eV": 0.75, "density_g_per_cm3": 2.64, "volume_Å3_per_atom": 11.77, "magnetic_order": "none", "dimensions_of_bonding": 3, "is_polar": false, "nearest_neighbours_Å": {"C–C": 1.42, "Rb–C": 3.29}, "neighbours": {"Rb": "22 C at 3.29 to 3.61 Å", "C1": "3 C (1 at 1.42 and 2 at 1.44 Å) and 3 Rb (1 at 3.42 and 2 at 3.51 Å)", "C2": "3 C (1 at 1.42 and 2 at 1.44 Å) and 2 Rb at 3.29 and 3.61 Å", "C3": "3 C (1 at 1.42 and 2 at 1.44 Å) and 2 Rb at 3.40 and 3.50 Å"}, "lowest_mixture_of_other_formulas": [{"formula": "RbC8", "space_group": "Fddd", "share_of_atoms": 0.818, "formation_energy_eV_per_atom": -0.06, "structure_is_from": "the Materials Project"}, {"formula": "C", "share_of_atoms": 0.182}], "energy_above_that_mixture_meV_per_atom": 248}, "measured": ["Measured at an unlisted temperature: a = 11.540 Å (Zhou and Cox, Journal of Physics and Chemistry of Solids 53, 1373, 1992; COD 1540766). The relaxed volume is 1.1% larger. In the measured cell, the relaxed fractional coordinates put every atom within 0.04 Å of its measured place.", "Measured: density 2.66 g/cm³ (bcc, powder, X-ray Rietveld refinement).", "Measured: volume 11.64 Å³/atom (diffraction)."], "structure": {"cell": {"a": 11.581}, "sites": [["Rb", "12e", 0.2199, 0, 0.5], ["C", "24g", 0, 0.0615, 0.301], ["C", "48h", 0.0621, 0.2237, 0.1995], ["C", "48h", 0.1007, 0.1235, 0.262]], "relaxed_in": "r²SCAN", "before_relaxation": {"source": "a measured one from the Crystallography Open Database", "space_group": "Im-3", "cell": {"a": 11.54}, "sites": [["Rb", "12e", 0.2178, 0, 0.5], ["C", "24g", 0, 0.0624, 0.303], ["C", "48h", 0.0624, 0.2258, 0.2019], ["C", "48h", 0.101, 0.1247, 0.2644]]}}, "notes_on_the_results": {"notes": ["The relaxed crystal is itself among the listed phases, one from the Materials Project, and the Materials Project or the COD lists a sample in its space group.", "No moments survive from a start with parallel spins.", "The band gap is indirect, from Γ to N. The least direct gap lies at a point near k = (0.23, 0.23, 0.23). Here k is in the reciprocal axes of the conventional cell.", "At its size, the gap in r²SCAN is typically 20 to 40% too narrow, by our tests, and can be under half the real one."]}, "run_times": {"relaxation_and_ground_state": ["The learned potential PET-MAD, first guess at the structure, which DFT may not use (66 atoms): 13 s on 4 vCPUs (Intel Xeon).", "r²SCAN single point, 2 runs (66 atoms): 9 s (4×4×4 k-mesh) and 10 s (3×3×3 k-mesh, spin-polarised) on 16 vCPUs (AMD EPYC).", "r²SCAN relaxation (66 atoms, 3×3×3 k-mesh, 6 steps): 12 s on 16 vCPUs (AMD EPYC).", "r²SCAN single point with band energies, 2 runs (66 atoms, 3×3×3 k-mesh): 13 s (bands at 17 k-points) and 14 s (bands at 21 k-points) on 16 vCPUs (AMD EPYC).", "Together these used 16 vCPU-minutes."]}}